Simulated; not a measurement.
{"formula": "MgIn4SnS8", "space_group": "R3m", "property": "Bader charges", "method": {"name": "r²SCAN, with Bader's analysis of the density", "program": "our DFT code", "known_error": "In our tests on over 100 crystals, our DFT code's and VASP's mean charges of an element differed by 0.01 e in the median, and by about 0.3 e at most, in perchlorates, where our DFT code's match a calculation with all the electrons."}, "notes": ["Sites are numbered by element in the order of the structure's list, and are given only where an element's atoms differ by 0.05 e or more.", "A Bader charge is not an oxidation state: in a salt it's usually smaller, and in an alloy it also counts how the atoms share the space.", "Our own script averages the atoms' charges, and gives any maximum of the density on a bond between two like atoms of a non-metal or metalloid to those atoms.", "Electrons between the atoms, as in an electride, count as an atom's unless the density has a maximum there.", "The values leave out spin–orbit coupling."], "values": {"mean_charges_e": {"Mg": 1.68, "In": 1.43, "Sn": 1.16, "S": -1.07}, "charges_of_unlike_sites_e": {"In1": 1.33, "In2": 1.46, "S1": -0.99, "S2": -1.16, "S3": -1.16, "S4": -0.98}, "mean_basin_volumes_Å3": {"Mg": 6.8, "In": 16.7, "Sn": 19.9, "S": 29.9}}, "structure": {"cell": {"a": 7.795, "c": 18.938}, "sites": [["Mg", "3a", 0, 0, 0], ["In", "3a", 0, 0, 0.2395], ["In", "9b", 0.1702, 0.8298, 0.4535], ["Sn", "3a", 0, 0, 0.6249], ["S", "3a", 0, 0, 0.3769], ["S", "3a", 0, 0, 0.8658], ["S", "9b", 0.1626, 0.8374, 0.7131], ["S", "9b", 0.1742, 0.8258, 0.1968]], "relaxed_in": "r²SCAN", "starting_structure": "a calculated one from the Alexandria database"}, "ground_state": {"method": "r²SCAN", "program": "our DFT code", "energy_above_hull_meV_per_atom": 74, "magnetic_order": "none"}, "notes_on_the_results": {"notes": ["The remaining notes are on the crystal's structure and ground state.", "The ground state's Fermi level lies about 1.6 eV above a gap of about 0.4 eV, with 2 electrons between them for every 14 atoms."]}, "run_times": {"this_property": ["Our DFT code, r²SCAN single point with Bader charges (14 atoms, 7×7×7 k-mesh): 15 s on 16 vCPUs (AMD EPYC)."]}}